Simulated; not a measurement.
{"material": "TiTe on ZnO(0001)", "family": "contacts to zinc oxide and gallium oxide", "design": {"semiconductor": "ZnO", "face": "(0001)", "contact": "TiTe"}, "name": "TiTe on ZnO(0001)", "semiconductor": "ZnO", "semiconductor_face": "(0001)", "contact": "TiTe", "contact_structure": "relaxed from COD 1539681", "contact_space_group": "P6_3/mmc", "spin": "none, so any magnetic order is left out", "terminating_element": null, "segregated_element": null, "method": "Periodic cells of alternating semiconductor and contact, each with two interfaces and its own orientation of the contact, which takes the strain. The learned potential PET-MAD chose each cell's endings and arrangement. Our DFT code then relaxed all but the semiconductor's middle in r²SCAN (PAW, 480 eV). A barrier joins r²SCAN's Fermi level to the bulk's HSE06 band edges through the electrostatic potential in that middle, with spin–orbit coupling in the valence edge. It is the named face's, and the interface energy is the mean of that face's and the opposite one's. The interface energy is against the bulk semiconductor and the strained contact, whose strain energy is the learned potential's, at the chemical potentials given, which are in the middle of any range that is left free, and against the pure element for any added atoms. That with no reservoir has each cell at the potentials that favour it least, of those that the two crystals allow. A relaxation has settled once its forces are under 0.12 eV/Å and the next step promises under 0.03 eV, or once they are under 0.35 eV/Å and two steps have gained under 0.03 eV.", "check_against_measurements": {"summary": "This method failed its comparison with measurements on such contacts. Against published electron barriers of 28 contacts on ZnO and β-Ga₂O₃, it was 0.57 eV off (root mean square), and 0.28 eV too low on average. The difference between two contacts was 0.75 eV off, which is worse than the 0.25 eV of predicting none, as it makes barriers vary with the metal far more than measured ones do. Compounds and interface energies are unchecked. That comparison came before the search was made to favour stoichiometric faces, and a rerun of most of its cases was still worse than predicting none. The calculated gaps of ZnO and β-Ga₂O₃ are only 2.50 and 4.19 eV, against a measured 3.35 (as quoted in Allen's thesis, University of Canterbury, 2008) and 4.88 (as quoted by Mock et al., Physical Review B 96, 245205, 2017), so hole barriers are probably too low. So these values are this method's, and aren't known to be a real contact's.", "properties": {}}, "notes": ["on this polar face the barrier is rough, as the potential's slope in the semiconductor's middle is followed in a straight line to the face", "every interface is clean and at 0 K; the search lets the outer 3 to 4 Å of each crystal mix, which for a reactive metal can take up most or all of the contact, as that may be only 11 Å thick", "the search is short and can miss the lowest arrangement, and the barriers have no image lowering or band bending", "the k-mesh is shifted to leave out the zone's centre, so states at a band's very edge aren't sampled; a negative barrier means that the Fermi level lies in the band, and its size is rough", "VASP supplied the band edges' small steps from the k-mesh to the true extrema, and the spin–orbit shift", "in choosing the cells, any more or less O than a stoichiometric face has was priced at whichever end of the semiconductor's range of chemical potentials favours it least", "the search could add or remove outer atoms, so the element that meets the contact needn't be the one that usually ends this face"], "caution": "Some of these results are doubtful; see the notes after them.", "electron_barrier_eV": -0.23, "hole_barrier_eV": 2.73, "hse06_band_gap_eV": 2.5, "interface_energy_J_per_m2": -4.21, "interface_energy_with_no_reservoir_J_per_m2": -1.28, "values_are": "means over the cells", "cells_without_a_result": 0, "barrier_standard_error_eV": 0.27, "barrier_standard_error_is": "from the 0.27 eV by which such a contact's cells usually scatter", "chemical_potentials_against_the_elements_eV": {"Zn": -1.64, "O": -1.64, "Ti": -0.69, "Te": -0.69}, "cells": [{"contact_face": "(0001)", "contact_strains_percent": [0.9, 0.9], "area_angstrom2": 36.3, "formula": "O38Te15Ti20Zn32", "electron_barrier_eV": -0.23, "hole_barrier_eV": 2.73, "interface_energy_J_per_m2": -4.21, "rough_electron_barrier_at_the_opposite_face_eV": 0.16, "depth_of_the_deepest_atom_whose_bonding_differs_from_the_bulks_angstrom": 5.2, "k_mesh": [6, 6, 1], "largest_force_eV_per_angstrom": 0.187, "relaxation_settled": true, "thickest_mixed_layer_angstrom": 2.4, "contact_atoms": 35, "contact_atoms_over_3.6_angstrom_from_the_semiconductors": 21, "structure_from_the_learned_potential": {"lattice_angstrom": [[6.478, 0.0, 0.0], [-3.239, 5.61, 0.0], [-3.553, 2.498, 44.082]], "species": ["Te", "Te", "Te", "O", "O", "O", "Ti", "O", "Ti", "Ti", "O", "O", "Zn", "Zn", "Zn", "Zn", "O", "O", "O", "O", "Zn", "Zn", "Zn", "Zn", "O", "O", "O", "O", "Zn", "Zn", "Zn", "Zn", "O", "O", "O", "O", "Zn", "Zn", "Zn", "Zn", "O", "O", "O", "O", "Zn", "Zn", "Zn", "Zn", "O", "O", "O", "O", "Zn", "Zn", "Zn", "Zn", "O", "O", "O", "O", "Zn", "Zn", "Zn", "Zn", "Zn", "O", "Zn", "Zn", "Zn", "Ti", "O", "O", "O", "Ti", "Ti", "Ti", "O", "O", "O", "O", "Ti", "Te", "Te", "Te", "Ti", "Ti", "Ti", "Te", "Te", "Te", "Ti", "Ti", "Ti", "Te", "Te", "Te", "Ti", "Ti", "Ti", "Te", "Te", "Te", "Ti", "Ti", "Ti"], "cartesian_positions_angstrom": [[2.674, 4.228, -15.587], [-0.577, 2.358, -15.513], [2.692, 0.478, -15.507], [-1.792, 4.486, -12.811], [0.78, 3.788, -12.716], [5.176, 0.49, -12.709], [2.753, 4.272, -12.649], [3.264, 2.343, -12.636], [0.078, 5.437, -12.588], [-1.397, 2.541, -12.542], [-0.153, 5.585, -10.786], [-1.314, 2.695, -10.737], [-1.912, 4.643, -10.17], [2.758, 1.832, -10.103], [1.998, 4.485, -10.051], [0.384, 2.085, -10.001], [-1.632, 4.675, -8.219], [3.252, 1.869, -8.189], [1.629, 4.663, -8.163], [0.002, 1.882, -8.074], [-0.004, 5.599, -7.556], [4.846, 2.809, -7.524], [-3.226, 5.617, -7.485], [1.649, 2.795, -7.442], [0.001, -0.001, -5.536], [4.852, 2.811, -5.555], [-0.002, 5.607, -5.584], [1.626, 2.807, -5.507], [1.611, 4.685, -4.894], [3.25, 1.856, -4.896], [-1.613, 4.674, -4.899], [-0.012, 1.874, -4.899], [1.619, 4.675, -2.929], [3.239, 1.87, -2.929], [-1.619, 4.675, -2.929], [0.0, 1.87, -2.929], [0.0, 0.0, -2.296], [4.858, 2.805, -2.296], [0.0, 5.61, -2.296], [1.619, 2.805, -2.296], [0.0, 0.0, -0.316], [4.858, 2.805, -0.316], [0.0, 5.61, -0.316], [1.619, 2.805, -0.316], [1.619, 4.675, 0.316], [3.239, 1.87, 0.316], [-1.619, 4.675, 0.316], [0.0, 1.87, 0.316], [1.619, 4.675, 2.296], [3.239, 1.87, 2.296], [-1.619, 4.675, 2.296], [0.0, 1.87, 2.296], [0.0, 0.0, 2.929], [4.858, 2.805, 2.929], [0.0, 5.61, 2.929], [1.619, 2.805, 2.929], [0.013, -0.004, 4.924], [4.838, 2.812, 4.927], [0.009, 5.613, 4.922], [1.598, 2.799, 4.916], [1.625, 4.711, 5.57], [3.252, 1.858, 5.598], [-1.608, 4.678, 5.572], [-0.054, 1.842, 5.584], [1.565, 2.808, 7.313], [-1.479, 4.745, 7.542], [3.355, 1.296, 8.046], [-0.625, 1.92, 8.025], [1.876, 5.086, 8.072], [-1.565, 4.728, 9.265], [3.091, 4.757, 9.651], [-0.997, 2.941, 9.679], [2.235, 0.904, 9.707], [2.118, 1.7, 11.413], [-1.264, 2.394, 11.466], [3.043, 4.733, 11.53], [1.432, 3.548, 11.674], [-1.486, 4.474, 11.693], [0.199, 1.109, 11.69], [4.002, 0.909, 11.753], [0.252, 4.836, 12.587], [2.285, 1.184, 14.404], [-0.906, 2.88, 14.413], [2.453, 4.866, 14.444], [0.211, 1.12, 16.182], [3.444, 2.959, 16.165], [0.178, 4.854, 16.038], [4.507, 1.086, 17.933], [1.272, 3.003, 17.933], [-1.938, 4.842, 17.932], [0.203, 1.107, 19.693], [3.442, 2.976, 19.698], [0.2, 4.848, 19.722], [2.367, 4.848, 21.489], [2.357, 1.112, 21.49], [-0.879, 2.971, 21.489], [0.201, 1.109, 23.283], [3.441, 2.978, 23.279], [0.203, 4.847, 23.274], [4.514, 1.11, 25.044], [1.288, 2.976, 25.045], [-1.956, 4.848, 25.041], [0.182, 1.092, 26.853], [3.467, 3.016, 26.874], [0.193, 4.826, 26.852]]}, "structure_relaxed_in_r2scan": {"lattice_angstrom": [[6.478, 0.0, 0.0], [-3.239, 5.61, 0.0], [-3.587, 2.559, 43.994]], "species": ["Te", "Te", "Te", "O", "O", "O", "Ti", "O", "Ti", "Ti", "O", "O", "Zn", "Zn", "Zn", "Zn", "O", "O", "O", "O", "Zn", "Zn", "Zn", "Zn", "O", "O", "O", "O", "Zn", "Zn", "Zn", "Zn", "O", "O", "O", "O", "Zn", "Zn", "Zn", "Zn", "O", "O", "O", "O", "Zn", "Zn", "Zn", "Zn", "O", "O", "O", "O", "Zn", "Zn", "Zn", "Zn", "O", "O", "O", "O", "Zn", "Zn", "Zn", "Zn", "Zn", "O", "Zn", "Zn", "Zn", "Ti", "O", "O", "O", "Ti", "Ti", "Ti", "O", "O", "O", "O", "Ti", "Te", "Te", "Te", "Ti", "Ti", "Ti", "Te", "Te", "Te", "Ti", "Ti", "Ti", "Te", "Te", "Te", "Ti", "Ti", "Ti", "Te", "Te", "Te", "Ti", "Ti", "Ti"], "cartesian_positions_angstrom": [[2.693, 4.14, -15.558], [-0.541, 2.291, -15.467], [2.714, 0.41, -15.464], [-1.796, 4.483, -12.709], [0.767, 3.763, -12.696], [5.193, 0.425, -12.745], [2.773, 4.251, -12.6], [3.306, 2.336, -12.657], [0.082, 5.406, -12.554], [-1.355, 2.499, -12.51], [-0.023, 5.597, -10.754], [-1.277, 2.532, -10.755], [-1.995, 5.095, -10.128], [2.793, 1.938, -10.139], [1.953, 4.421, -10.031], [0.343, 1.816, -9.982], [-1.638, 4.695, -8.191], [3.245, 1.878, -8.174], [1.631, 4.672, -8.13], [-0.004, 1.894, -8.022], [-0.005, 5.613, -7.575], [4.837, 2.835, -7.56], [-3.237, 5.625, -7.464], [1.644, 2.8, -7.454], [-0.004, 0.005, -5.503], [4.845, 2.821, -5.552], [-0.004, 5.614, -5.574], [1.624, 2.812, -5.496], [1.604, 4.689, -4.904], [3.249, 1.866, -4.91], [-1.613, 4.68, -4.91], [-0.019, 1.888, -4.914], [1.619, 4.675, -2.929], [3.239, 1.87, -2.929], [-1.619, 4.675, -2.929], [0.0, 1.87, -2.929], [0.0, 0.0, -2.296], [4.858, 2.805, -2.296], [0.0, 5.61, -2.296], [1.619, 2.805, -2.296], [0.0, 0.0, -0.316], [4.858, 2.805, -0.316], [0.0, 5.61, -0.316], [1.619, 2.805, -0.316], [1.619, 4.675, 0.316], [3.239, 1.87, 0.316], [-1.619, 4.675, 0.316], [0.0, 1.87, 0.316], [1.619, 4.675, 2.296], [3.239, 1.87, 2.296], [-1.619, 4.675, 2.296], [0.0, 1.87, 2.296], [0.0, 0.0, 2.929], [4.858, 2.805, 2.929], [0.0, 5.61, 2.929], [1.619, 2.805, 2.929], [0.026, -0.019, 4.921], [4.844, 2.816, 4.927], [0.033, 5.608, 4.917], [1.588, 2.785, 4.878], [1.639, 4.681, 5.571], [3.253, 1.864, 5.614], [-1.584, 4.681, 5.611], [-0.049, 1.83, 5.591], [1.588, 2.808, 7.275], [-1.404, 4.814, 7.58], [3.322, 1.193, 8.031], [-0.671, 1.911, 8.033], [1.884, 5.098, 8.107], [-1.509, 4.748, 9.311], [3.132, 4.757, 9.64], [-0.984, 2.929, 9.678], [2.165, 1.006, 9.716], [2.094, 1.75, 11.423], [-1.292, 2.416, 11.482], [3.044, 4.744, 11.525], [1.45, 3.618, 11.608], [-1.433, 4.512, 11.62], [0.172, 1.135, 11.696], [3.93, 0.959, 11.752], [0.255, 4.842, 12.625], [2.255, 1.174, 14.399], [-0.909, 2.9, 14.399], [2.458, 4.864, 14.425], [0.171, 1.115, 16.152], [3.442, 2.93, 16.126], [0.19, 4.866, 15.984], [4.499, 1.093, 17.912], [1.265, 2.996, 17.901], [-1.946, 4.84, 17.899], [0.22, 1.106, 19.654], [3.419, 2.998, 19.66], [0.188, 4.834, 19.666], [2.352, 4.844, 21.449], [2.351, 1.103, 21.449], [-0.888, 2.969, 21.451], [0.19, 1.104, 23.237], [3.441, 2.975, 23.238], [0.2, 4.86, 23.242], [4.512, 1.111, 24.996], [1.279, 2.975, 24.993], [-1.963, 4.843, 25.0], [0.153, 1.105, 26.802], [3.44, 2.987, 26.829], [0.222, 4.81, 26.8]]}}], "notes_on_the_results": {"notes": ["in cell 1 one or more of the contact's atoms have at least four O neighbours, as in their oxide, which the mixed layer's thickness can miss; the barrier is that of this reacted interface", "in cell 1 the two interfaces together hold much more O than the semiconductor's formula gives, as the search could add and remove atoms; a real contact with less O to draw on could have another barrier", "at electron barriers under 0.37 eV the Fermi level is inside r²SCAN's own conduction band, whose electrons may hold the barrier up", "in its cell the two crystals have mixed, so the interface isn't abrupt: the barrier there is that of the mixed layer found, and not of the contact's own crystal and face, and the interface energy includes the heat of that reaction, as far as this thin cell and short search let it go", "the search could add or remove atoms at the chemical potentials given, as if from a reservoir, and the interface energy includes what that gained; had the two crystals been their only source, with pure elements left over, the same cells would give −1.28 J/m², or less if those elements reacted in turn"]}, "run_times": ["structure search with the learned potential PET-MAD (105 atoms): 373 s on 16 vCPUs (Intel Xeon).", "r²SCAN relaxation in our DFT code (105 atoms): 129 s on 16 vCPUs (Intel Xeon).", "r²SCAN single point in our DFT code (105 atoms): 823 s on 16 vCPUs (Intel Xeon)."]}